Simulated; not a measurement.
{"formula": "CsK2Sn2Br7", "space_group": "Imm2", "property": "orbital make-up of the electronic states", "method": {"name": "r²SCAN+rVV10, with Löwdin's projections of the states", "program": "our DFT code", "known_error": "In our tests on 61 crystals, our DFT code and VASP agreed within 0.05 eV on a centre and 1 point on a share nine times in ten, but another choice of orbitals often changes a share by 10 to 60% of itself, and typically moves a centre by 0.1 eV, or by 0.3 for an early metal's d and 0.7 for a metal's p."}, "notes": ["Our DFT code projects the states on free atoms' orbitals, made orthogonal by Löwdin's method, and our own script averages over energy, so counts and shares are approximate.", "A shell's centre is the mean energy of the middle 80% of its filled states, over all its element's atoms, and its marks are the means around their 10% and 90% points. Its count includes its share of the bonds, so a formally empty shell has one too.", "Energies are from the valence-band top, and states are counted down to −17 eV. A shell may have gaps between its marks, so its centre is a mean and needn't be a level. Weight in a distant band can pull a mark far out, and the centre too.", "The shares of the highest filled and the lowest empty state are means over any states that are degenerate with them. Those within 0.3 eV can differ, since a flatter band nearby can outweigh that state.", "The rest of the states lies in shells that aren't named, such as most elements' outer s, or in no orbital, as between the atoms. Most metals' empty p shells aren't projected on, so their neighbours' counts and shares take in part of that weight.", "The empty d shell of Cs isn't projected on, so the other atoms' shares take in part of that weight.", "These states are calculated without spin–orbit coupling, which would split Br 4p, Cs 5p and Sn 5p.", "The remaining notes are on the crystal's structure and ground state.", "The gap of a halide in r²SCAN+rVV10 is typically 25 to 35% too narrow, by our tests.", "With spin–orbit coupling a gap in r²SCAN+rVV10 is usually too narrow, so it needn't be nearer the real one than the gap without."], "caution": "The crystal's structure or ground state is in some doubt; see the notes after the results.", "values": {"filled_shells": {"Cs 5p": {"electrons_per_atom": 6.0, "centre_eV": -7.93, "lower_mark_eV": -8.0, "upper_mark_eV": -7.9}, "K 3p": {"electrons_per_atom": 6.0, "centre_eV": -12.97, "lower_mark_eV": -13.1, "upper_mark_eV": -12.8}, "Sn 5s": {"electrons_per_atom": 1.9, "centre_eV": -5.44, "lower_mark_eV": -8.1, "upper_mark_eV": -0.7}, "Sn 5p": {"electrons_per_atom": 1.5, "centre_eV": null, "lower_mark_eV": null, "upper_mark_eV": -1.5}, "Br 4p": {"electrons_per_atom": 5.5, "centre_eV": -2.36, "lower_mark_eV": -3.8, "upper_mark_eV": -1.5}}, "shares_within_0.3_eV_of_the_valence_band_top_percent": {"Br 4p": 59, "Sn 5s": 29, "Sn 5p": 11, "the rest": 2}, "shares_within_0.3_eV_of_the_conduction_band_bottom_percent": {"Sn 5p": 83, "Br 4p": 6, "the rest": 10}, "shares_of_the_highest_filled_state_percent": {"Br 4p": 58, "Sn 5s": 30, "Sn 5p": 11, "the rest": 1}, "shares_of_the_lowest_empty_state_percent": {"Sn 5p": 86, "Br 4p": 4, "the rest": 10}}, "structure": {"cell": {"a": 6.079, "b": 23.143, "c": 6.325}, "sites": [["Cs", "2a", 0, 0, 0], ["K", "4d", 0, 0.2593, 0.5526], ["Sn", "4d", 0, 0.3805, 1.0008], ["Br", "2b", 0, 0.5, 0.9056], ["Br", "4d", 0, 0.1147, 0.5027], ["Br", "4d", 0, 0.2503, 1.0558], ["Br", "4d", 0, 0.3982, 0.418]], "relaxed_in": "r²SCAN+rVV10", "starting_structure": "a calculated one from the Alexandria database"}, "ground_state": {"method": "r²SCAN+rVV10", "program": "our DFT code", "energy_above_hull_meV_per_atom": 49, "magnetic_order": "none"}, "notes_on_the_results": {"notes": ["Part of Sn 5p lies far down, among the s bands, which pull its lower mark down to −14.1 eV, and can pull its centre too, which comes out at −4.28 eV, so neither is given as a value.", "The highest energy at which Cs 5p holds most of the states is −7.91 eV, and the next band begins 0.45 eV above that. The highest energy at which K 3p holds most of the states is −12.66 eV, and the next band begins 4.70 eV above that.", "The remaining notes are on the crystal's structure and ground state.", "The crystal's relaxation moved far from the starting structure."]}, "run_times": {"this_property": ["Our DFT code, r²SCAN+rVV10 single point with density of states (12 atoms, 5×5×5 k-mesh, 10×10×10 k-mesh for the density of states): 2.0 min on 16 vCPUs (Intel Xeon)."]}}